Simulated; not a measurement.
{"formula": "Ca4O3F2", "space_group": "C2/m", "property": "effective masses", "method": {"name": "r²SCAN without spin–orbit coupling or phonons, as the bare bands' conductivity masses, averaged over each edge's carriers at 300 K", "program": "The DFT code and BoltzTraP2 26.3.1", "known_error": "In our tests against HSE06 with spin–orbit coupling, r²SCAN's mean masses were 8% off for the electrons of 12 semiconductors and 13% off for the holes of nine, which were mostly too light."}, "notes": ["A carrier's mass is the harmonic mean over directions.", "The distance to the next band is the least at one k-point, among the states within 0.1 eV of the edge.", "Values are capped at 50 mₑ. A heavier mass is only rough, and the interpolation's noise can make it far too light.", "The remaining notes are on the crystal's structure and ground state.", "The gap in r²SCAN is typically 20 to 30% too narrow, by our tests."], "structure": {"cell": {"a": 11.384, "b": 3.371, "c": 8.601, "beta": 123.66}, "sites": [["Ca", "4i", 0.23, 0, 0.2945], ["Ca", "4i", 0.4077, 0, 0.108], ["O", "2a", 0, 0, 0], ["O", "4i", 0.1988, 0, 0.8134], ["F", "4i", 0.3668, 0, 0.6199]], "relaxed_in": "r²SCAN", "starting_structure": "a calculated one from the Alexandria database"}, "values": {"electron_mass_mₑ": 0.58, "electron_masses_by_direction_mₑ": {"at 16° from [101]": 0.46, "along b": 0.66, "at 3° from [10−1]": 0.67}, "electron_density_of_states_mass_mₑ": 0.57, "effective_density_of_conduction_states_at_300_K_per_cm3": 1.1e+19, "conduction_bottom_at": "Γ", "distance_to_the_next_conduction_band_eV": 1.05, "hole_mass_mₑ": 2.7, "hole_masses_by_direction_mₑ": {"along b": 1.3, "along a": 2.8, "normal to the ab plane": "over 50"}, "hole_density_of_states_mass_mₑ": 5.2, "effective_density_of_valence_states_at_300_K_per_cm3": 3e+20, "valence_top_at": "Γ", "distance_to_the_next_valence_band_eV": 0.01}, "ground_state": {"method": "r²SCAN", "program": "dft", "energy_above_hull_meV_per_atom": 75, "magnetic_order": "none"}, "notes_on_the_results": {"notes": ["Holes, whose edge lies at Γ: 1.30 mₑ along b, 2.78 along a and 1400 normal to the ab plane, with a harmonic mean of 2.66. Their density-of-states mass, with all bands and valleys, is 5.18 mₑ. At the edge's own wavevector, the next band lies 0.07 eV lower. Among the states within 0.1 eV of the edge, that vertical distance falls to about 0.01 eV."]}, "run_times": {"this_property": ["r²SCAN single point with band energies, 2 runs (9 atoms, 81 k-points): 10 s (bands at 1 k-point) and 14 s (bands at 111 k-points) on 4 vCPUs (AMD EPYC).", "r²SCAN single point with band energies, 4 runs (9 atoms, 81 k-points): from 7 s (bands at 259 k-points) to 11 s (bands at 320 k-points) on 16 vCPUs (AMD EPYC), summing to 36 s.", "BoltzTraP2, band interpolation and Boltzmann transport (9 atoms, 5 bands, 631 irreducible k-points): 11 s on 4 vCPUs (AMD EPYC).", "Together these used 12 vCPU-minutes."]}}